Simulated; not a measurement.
{"material": "amorphous Si₈₃Ca₁₇ oxynitride with 47% N", "family": "silicate glasses and oxynitrides", "design": {"base": "Si", "second": "Ca", "second_percent": 17, "third": null, "third_percent": 0, "fourth": null, "fourth_percent": 0, "nitrogen": 47}, "nominal_atomic_percent": {"Ca": 6.85, "N": 28.06, "O": 31.64, "Si": 33.44}, "method": "One cell of this glass, which learned potentials quenched from the melt and DFT then relaxed. One cell's values scatter about the glass's. Springs kept the hot anions from pairing. So fast a quench leaves more disorder than a real glass has, and the composition may really crystallise or unmix. VASP then calculated the cells in r²SCAN+rVV10 at one k-point, without spin. A cell counts as relaxed if no force is over 0.15 eV/Å. A learned potential proposes how the ions follow a strain or a field, and directions in which it slides are pinned. That can leave one cell's modulus a fifth too high. The moduli are Voigt's averages, an upper bound. Neighbours are counted within 1.32 times the cation's usual distance to its three nearest anions, and their means are over the cations. The mean bond length averages each kind of bond's median. The formation energy is from the elements' crystals and molecules, whose runs had their own cutoff and k-meshes, with no correction. The electrons' responses are plain r²SCAN's. The spectrum is of independent electrons on a finer mesh, with the empty bands raised by HSE06's shift. Tauc's line is fitted where α is 30,000 to 200,000 per cm, and no gap is given where it ends well below the cells' lowest transitions. The index is at 633 nm, from ε∞ in a finite field, with that spectrum's dispersion.", "check_against_measurements": {"summary": "Against measurements on dense films and bulk glasses of oxides and oxynitrides, this method's mean error, and its root-mean-square error in a change, were: density 1% low and 5% (45 cases); Young's modulus 18% low and 21% (29 cases); index 1% high and 3% (34 cases); dielectric constant κ 3% low and 37% (76 cases); Tauc gap 13% low and 23% (31 cases, and 1 with no value). Over amorphous materials of all sorts, they were 1% high and 2% for 50 bond lengths, and 1% high and 13% for 53 coordination numbers. No formation energy or thermal conductivity was compared.", "properties": {"density": {"bar": "met", "least_change_taken_as_resolved": "12%"}, "Young's modulus": {"bar": "missed, with an error in a change of 21% (23% among films), against a bar of 11% and 64% for predicting no change", "least_change_taken_as_resolved": "26%"}, "refractive index": {"bar": "missed, with an error in a change of 4.1% among films, against a bar of 3.5% and 19% for predicting no change", "least_change_taken_as_resolved": "7%"}, "dielectric constant κ": {"bar": "missed, with an error in a change of 37% (45% among films), against a bar of 15% and 90% for predicting no change", "least_change_taken_as_resolved": "57%"}, "Tauc gap": {"bar": "missed, with an error in a change of 23%, against a bar of 9% and 39% for predicting no change", "least_change_taken_as_resolved": "26%"}, "mean bond length": {"bar": "missed, with an error in a change of 2.7% among films, against a bar of 2% and 22% for predicting no change", "least_change_taken_as_resolved": "4%"}, "mean coordination number": {"bar": "missed, with an error in a change of 13% (15% among films), against a bar of 10% and 69% for predicting no change", "least_change_taken_as_resolved": "17%"}}}, "atoms_in_the_cell": {"Ca": 6, "N": 28, "O": 32, "Si": 34}, "density_g_per_cm3": 2.742, "youngs_modulus_gpa": 138.935, "mean_coordination": 4.275, "mean_bond_length_angstrom": 1.854, "formation_energy_ev_per_atom": -2.071, "bulk_modulus_gpa": 96.72, "shear_modulus_gpa": 55.107, "failures": [], "structure_from_the_learned_potential": {"cubic_cell_side_angstrom": 10.834, "positions_angstrom": {"Ca": [[10.162, 6.141, 6.496], [6.203, 3.797, 9.567], [10.458, 0.443, 2.703], [7.585, 8.566, 1.466], [5.052, 0.401, 0.373], [4.268, 6.65, 0.281]], "N": [[7.159, 1.834, 10.602], [6.756, 3.756, 4.507], [1.894, 0.867, 2.216], [6.64, 10.029, 9.933], [8.717, 2.394, 5.596], [2.645, 7.667, 8.925], [2.355, 5.029, 9.815], [8.576, 3.879, 1.138], [4.471, 4.664, 2.974], [3.223, 10.151, 10.521], [2.573, 1.012, 8.345], [2.243, 2.155, 10.698], [9.85, 9.917, 7.529], [0.182, 4.066, 5.988], [6.633, 8.905, 3.793], [4.575, 10.587, 2.675], [6.723, 0.883, 4.158], [8.628, 10.378, 5.414], [0.9, 10.151, 9.729], [5.892, 2.445, 2.006], [5.612, 7.362, 8.664], [7.666, 0.809, 7.851], [6.261, 5.17, 0.785], [7.118, 8.886, 7.368], [2.531, 5.373, 4.692], [7.025, 3.626, 7.424], [8.555, 2.123, 2.733], [4.48, 9.508, 7.922]], "O": [[4.171, 7.733, 3.948], [10.276, 4.835, 2.881], [2.221, 9.799, 6.766], [2.162, 9.023, 2.475], [0.008, 2.528, 1.326], [3.947, 7.101, 6.488], [8.57, 6.258, 10.599], [8.357, 6.466, 2.226], [2.102, 3.695, 2.279], [9.513, 6.78, 4.619], [9.559, 8.529, 9.855], [4.232, 3.827, 0.348], [10.701, 2.527, 3.784], [0.289, 9.805, 4.884], [0.021, 7.365, 2.405], [2.791, 10.42, 4.449], [4.275, 1.146, 6.691], [6.833, 6.121, 6.342], [1.712, 5.771, 7.204], [4.078, 3.119, 8.794], [2.492, 6.331, 2.139], [9.233, 0.222, 9.959], [4.872, 4.469, 5.804], [8.62, 10.12, 2.669], [1.861, 7.856, 5.078], [1.57, 7.837, 0.318], [8.483, 6.72, 8.129], [2.663, 3.296, 6.591], [5.244, 8.201, 1.555], [0.049, 6.437, 8.982], [0.116, 1.226, 6.08], [4.376, 2.258, 4.159]], "Si": [[1.52, 7.648, 1.922], [6.997, 7.19, 7.546], [2.831, 10.514, 2.806], [5.021, 3.759, 4.323], [10.162, 9.944, 9.218], [5.991, 9.175, 8.663], [9.427, 6.974, 9.463], [7.692, 2.317, 4.203], [3.429, 10.711, 7.385], [9.756, 6.358, 3.14], [5.273, 4.036, 1.599], [3.227, 6.971, 5.03], [4.037, 7.839, 7.919], [9.832, 3.327, 2.373], [5.315, 1.226, 3.289], [2.775, 4.958, 3.024], [7.562, 2.475, 1.306], [7.918, 5.4, 1.03], [2.121, 8.952, 10.077], [3.405, 2.266, 7.547], [10.239, 10.6, 5.984], [10.441, 2.647, 5.377], [2.168, 0.559, 9.93], [1.708, 6.147, 8.821], [3.04, 3.572, 10.08], [5.173, 8.767, 3.083], [7.655, 0.552, 9.652], [7.64, 10.198, 3.982], [1.77, 4.547, 6.076], [6.504, 4.533, 6.084], [8.173, 10.13, 7.02], [1.628, 2.319, 1.501], [1.825, 9.449, 5.249], [7.812, 2.251, 7.003]]}}, "structure_relaxed_by_dft": {"cubic_cell_side_angstrom": 10.834, "positions_angstrom": {"Ca": [[10.229, 6.242, 6.465], [6.167, 3.79, 9.562], [10.442, 0.447, 2.71], [7.569, 8.552, 1.461], [5.087, 0.34, 0.405], [4.234, 6.625, 0.279]], "N": [[7.142, 1.828, 10.605], [6.747, 3.74, 4.515], [1.879, 0.866, 2.235], [6.658, 10.011, 9.941], [8.71, 2.381, 5.607], [2.65, 7.676, 8.908], [2.356, 5.062, 9.857], [8.579, 3.867, 1.147], [4.464, 4.66, 2.973], [3.239, 10.168, 10.503], [2.57, 1.019, 8.339], [2.24, 2.163, 10.706], [9.867, 9.927, 7.531], [0.149, 4.092, 6.018], [6.63, 8.891, 3.786], [4.567, 10.575, 2.69], [6.715, 0.869, 4.166], [8.646, 10.364, 5.405], [0.905, 10.15, 9.754], [5.882, 2.438, 2.011], [5.631, 7.36, 8.649], [7.662, 0.796, 7.858], [6.262, 5.161, 0.775], [7.141, 8.882, 7.361], [2.516, 5.368, 4.698], [6.996, 3.609, 7.426], [8.554, 2.119, 2.743], [4.497, 9.507, 7.919]], "O": [[4.151, 7.735, 3.951], [10.283, 4.841, 2.884], [2.233, 9.803, 6.782], [2.125, 9.03, 2.495], [0.005, 2.523, 1.335], [3.96, 7.097, 6.483], [8.579, 6.239, 10.571], [8.356, 6.456, 2.203], [2.098, 3.7, 2.271], [9.523, 6.815, 4.591], [9.556, 8.53, 9.843], [4.231, 3.853, 0.336], [10.69, 2.542, 3.799], [0.306, 9.825, 4.882], [0.003, 7.365, 2.347], [2.81, 10.408, 4.461], [4.308, 1.157, 6.716], [6.844, 6.112, 6.325], [1.735, 5.762, 7.214], [4.048, 3.148, 8.784], [2.481, 6.334, 2.156], [9.234, 0.231, 9.958], [4.862, 4.467, 5.813], [8.6, 10.126, 2.648], [1.847, 7.851, 5.112], [1.627, 7.836, 0.316], [8.513, 6.726, 8.095], [2.641, 3.272, 6.56], [5.224, 8.193, 1.55], [0.064, 6.452, 8.973], [0.128, 1.245, 6.088], [4.364, 2.255, 4.163]], "Si": [[1.518, 7.652, 1.916], [7.01, 7.187, 7.525], [2.824, 10.515, 2.817], [5.015, 3.758, 4.325], [10.17, 9.953, 9.226], [6.012, 9.169, 8.658], [9.434, 6.975, 9.445], [7.689, 2.304, 4.209], [3.45, 10.716, 7.398], [9.754, 6.364, 3.114], [5.271, 4.034, 1.595], [3.219, 6.962, 5.038], [4.053, 7.838, 7.912], [9.832, 3.326, 2.386], [5.307, 1.22, 3.301], [2.768, 4.955, 3.033], [7.556, 2.468, 1.313], [7.92, 5.384, 1.005], [2.146, 8.959, 10.069], [3.393, 2.272, 7.54], [10.252, 10.615, 5.988], [10.429, 2.663, 5.395], [2.173, 0.571, 9.926], [1.72, 6.157, 8.824], [3.02, 3.585, 10.088], [5.164, 8.76, 3.085], [7.652, 0.548, 9.655], [7.634, 10.188, 3.981], [1.751, 4.54, 6.08], [6.503, 4.525, 6.081], [8.186, 10.132, 7.016], [1.624, 2.316, 1.506], [1.834, 9.452, 5.267], [7.796, 2.241, 7.009]]}}, "run_times": ["melt and quench on the learned potential PET-MAD-S 1.6 (with VASP's single points, to correct its pressure), 6 runs (99 to 102 atoms): 4,799 to 7,822 s each on 4 vCPUs (AMD EPYC).", "r²SCAN+rVV10 relaxation in VASP, 6 runs (99 to 102 atoms): 370 to 871 s each on 16 vCPUs (AMD EPYC, Intel Xeon).", "r²SCAN response to a field in VASP, 4 runs (99 to 102 atoms): 1,213 to 2,561 s each on 16 vCPUs (AMD EPYC).", "r²SCAN+rVV10 force constants in VASP, 4 runs (99 to 102 atoms): 611 to 933 s each on 16 vCPUs (AMD EPYC).", "r²SCAN+rVV10 elastic constants in VASP, 6 runs (99 to 102 atoms): 631 to 1,368 s each on 16 vCPUs (AMD EPYC, Intel Xeon).", "HSE06 levels in VASP, 4 runs (99 to 102 atoms): 121 to 175 s each on 16 vCPUs (AMD EPYC).", "r²SCAN optical spectrum in VASP, 4 runs (99 to 102 atoms): 532 to 780 s each on 16 vCPUs (AMD EPYC)."]}